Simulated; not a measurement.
{"formula": "CuVS2", "space_group": "R3m", "property": "relaxed structure and formation energy", "method": {"name": "r²SCAN", "program": "dft", "known_error": "On compounds other than oxides and halides in our tests, it missed measured formation enthalpies by 0.06 eV per atom and volumes by 1.6% on average. Its competing phases and elements may have used one too. Put on one zero, their energies agreed within 0.13 meV per atom in nine of ten, but about one magnetic run in fifty ended in another state."}, "notes": ["A learned potential took the relaxation's first steps, and DFT finished it. No distortion of lower symmetry was looked for, except any that an order of spins or orbitals brings, so the crystal may be unstable against one.", "The hull is built from a list of measured and predicted phases of these elements, in the same method. Most of those were relaxed by a learned potential and then loosely by DFT, which in a few left the potential's cell as it was.", "In our tests the cohesive energies of 22 transition metals missed by 0.4 eV per atom on average, and a compound carries its elements' errors in proportion.", "A label such as S1 counts that element's sites, in the structure's order.", "The formation energy is relative to fcc Cu, bcc V and orthorhombic S₈.", "Its gap is called direct or indirect in the zone of the magnetic cell, which is 4 times as large as the crystal's primitive cell and folds its bands.", "r²SCAN can choose the wrong magnetic order, or give one to a crystal that really has none."], "caution": "Some of these results are doubtful; see the notes after them.", "values": {"formation_energy_eV_per_atom": -0.825, "energy_above_hull_meV_per_atom": 104, "cohesive_energy_eV_per_atom": 4.44, "band_gap_eV": 0.41, "gap_is_direct": false, "least_direct_gap_eV": 0.49, "density_g_per_cm3": 4.82, "volume_Å3_per_atom": 15.39, "magnetic_order": "antiferromagnetic", "kind_of_order_is_decided_in_this_method": true, "net_moment_μB_per_formula_unit": 0.0, "dimensions_of_bonding": 3, "is_polar": true, "nearest_neighbours_Å": {"Cu–S": 2.19, "V–S": 2.39}, "neighbours": {"Cu": "4 S (1 at 2.19 and 3 at 2.34 Å) and 1 V at 2.84 Å [CuS₄, with angles of 91 and 125°]", "V": "6 S (3 at 2.39 and 3 at 2.44 Å), 1 Cu at 2.84 Å and 6 V at 3.32 Å [VS₆ trigonal prism]", "S1": "3 Cu at 2.34 Å and 3 V at 2.44 Å", "S2": "1 Cu at 2.19 Å and 3 V at 2.39 Å"}, "shortest_distances_of_other_pairs_Å": {"Cu–Cu": 3.32}, "lowest_mixture_of_other_formulas": [{"formula": "Cu3VS4", "space_group": "P-43m", "share_of_atoms": 0.5, "formation_energy_eV_per_atom": -0.718, "structure_is_from": "the Materials Project"}, {"formula": "V3S4", "space_group": "C2/m", "share_of_atoms": 0.438, "formation_energy_eV_per_atom": -1.304, "structure_is_from": "the Materials Project"}, {"formula": "Cu", "share_of_atoms": 0.062}], "energy_above_that_mixture_meV_per_atom": 104}, "structure": {"cell": {"a": 3.32, "c": 19.346}, "sites": [["Cu", "3a", 0, 0, 0], ["V", "3a", 0, 0, 0.1469], ["S", "3a", 0, 0, 0.7358], ["S", "3a", 0, 0, 0.887]], "relaxed_in": "r²SCAN", "before_relaxation": {"source": "a calculated one from the Alexandria database", "space_group": "R3m", "cell": {"a": 3.262, "c": 19.608}, "sites": [["Cu", "3a", 0, 0, 0], ["V", "3a", 0, 0, 0.1476], ["S", "3a", 0, 0, 0.7385], ["S", "3a", 0, 0, 0.8875]]}}, "notes_on_the_results": {"notes": ["Through its 4 S, Cu shares a face with 1 V, and corners with 6 Cu (Cu–S–Cu 91°) and 9 V. Through its 6 S, V shares a face with 1 Cu, edges with 6 V, and corners with 9 Cu.", "Another structure of this formula, one built by analogy in space group P6_3/mmc, lies 30 meV per atom above the crystal.", "A non-collinear magnetic order, of which none was calculated, is likely to be lower.", "Without a U, the gap in r²SCAN of a compound with moments on an open d shell can be several times too narrow."]}, "run_times": {"relaxation_and_ground_state": ["The learned potential PET-OMat, first guess at the structure, which DFT may not use (4 atoms): 9 s on 4 vCPUs (AMD EPYC).", "r²SCAN single point, 18 runs: from 6 s (4 atoms, 392 k-points, light settings) to 33 s (16 atoms, 128 k-points, light settings) on 4 vCPUs (AMD EPYC), summing to 4.1 min.", "r²SCAN single point, 8 runs (spin-polarised): from 11 s (8 atoms, 400 k-points) to 19 s (16 atoms, 200 k-points, light settings) on 16 vCPUs (AMD EPYC), summing to 2.1 min.", "r²SCAN relaxation, 3 runs (4 atoms, 6 steps): from 11 s (338 k-points) to 24 s (722 k-points, spin-polarised) on 4 vCPUs (AMD EPYC), summing to 48 s.", "r²SCAN relaxation, 2 runs (spin-polarised): 15 s (16 atoms, 80 k-points, 6 steps) and 16 s (8 atoms, 144 k-points, 7 steps) on 16 vCPUs (AMD EPYC).", "r²SCAN single point with band energies, 2 runs (16 atoms, 200 k-points, spin-polarised): 24 s (bands at 24 k-points) and 56 s (bands at 140 k-points) on 16 vCPUs (AMD EPYC).", "Together these used 83 vCPU-minutes."]}}